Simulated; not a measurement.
{"formula": "PtAuZn2", "space_group": "I4/mmm", "property": "optical response and colour of a metal", "method": {"name": "r²SCAN", "program": "dft", "known_error": "In our tests on 21 metals, its reflectance near 633 nm missed the measured one by 4 percentage points in the median, but by 19 to 28 in copper, TiN and AuAl₂, and in an earlier test by 38 in VN."}, "notes": ["The spectrum is that of independent particles, without local fields or spin–orbit coupling. The free electrons' damping isn't calculated, but taken as 0.1 eV. The transitions between bands are smeared by 0.1 eV, and their lifetimes, which would smooth peaks and dips, are left out.", "A reflectance is a flat surface's at normal incidence, and the colour is that of its mirror reflection in daylight. They and ε are means over polarisations. The film is free-standing and has that mean ε, and the sunlight is AM1.5G. The sphere is far smaller than the wavelength, and a value for a range is a mean over photon energy. The dip is the lowest clear local minimum from 390 to 750 nm, and its place is only rough.", "r²SCAN puts the filled d bands of Au too high, so any transitions from them begin too low, in a true metal by some tenths of an eV.", "The lowest plasmon is taken as the first energy at which ε₁ rises through zero with an ε₂ under 2, or under 5 if that zero is sharp. The strongest peak of energy loss can lie far higher. Over 8 eV ε₁ often grazes zero, so the plasmon can be many eV wide, and another zero could have counted. Its energy hasn't been tested against measurement."], "caution": "The crystal's structure or ground state is in some doubt; see the notes after the results.", "structure": {"cell": {"a": 4.002, "c": 7.403}, "sites": [["Pt", "2a", 0, 0, 0], ["Au", "2b", 0, 0, 0.5], ["Zn", "4d", 0, 0.5, 0.25]], "relaxed_in": "r²SCAN", "starting_structure": "a calculated one from the Alexandria database"}, "values": {"unscreened_plasma_energy_of_free_electrons_eV": 7.78, "least_unscreened_plasma_energy_over_polarisations_eV": 6.93, "polarisation_of_plasmon_and_onset": "along c", "lowest_plasmon_eV": 15.09, "interband_onset_eV": null, "reflectance_percent": {"450 nm": 44, "550 nm": 55, "633 nm": 68, "650 nm": 70}, "permittivity_at_633_nm": {"ε1": -9.2, "ε2": 8.3}, "dip_in_reflectance": {"wavelength_nm": 420, "reflectance_percent": 43}, "interband_ε2": {"0.5 eV": 41, "0.75 eV": 21, "1 eV": 15, "1.25 eV": 13, "1.5 eV": 11, "2 eV": 7.4, "3 eV": 10, "5 eV": 6.2}, "plasmonic_quality_−ε1/ε2_at_633_nm": 1.1, "colour_CIELAB": {"L*": 80, "a*": 7, "b*": 13, "C*": 15}, "sunlight_absorbed_by_an_opaque_piece_percent": 30, "daylight_through_a_10_nm_film_percent": 44, "width_of_hyperbolic_range_eV": 0.0, "absorption_of_a_small_sphere_in_water_um2_per_um3": {"400 to 700 nm": 24, "700 to 1350 nm": 3.9}, "mean_interband_ε2_from_800_to_2500_nm": 18}, "ground_state": {"method": "r²SCAN", "program": "dft", "energy_above_hull_meV_per_atom": 35, "magnetic_order": "none"}, "notes_on_the_results": {"notes": ["The free electrons' plasma energy is 7.78 eV (6.9 across c and 9.2 along c). The plasmon is given for light polarised along c, where the crystal conducts best. That polarisation's ε₁ first rises through zero at 6.14 eV, but with an ε₂ of 5.2 that is too damped to count as a plasmon. The lowest zero that is sharp, or has little loss, is the plasmon at 15.09 eV.", "Up to 8 eV, the mean ε₂ of the transitions between bands has a local peak of 11 at 3.3 eV. For light polarised along c, the ε₂ of the transitions between bands is already over 1 at 0.3 eV, the lowest energy that is looked at, so no onset is given. A clear window, in which it stays under 1 just above the plasmon, is looked for only where the plasmon lies under 5 eV.", "At 633 nm, by axis, ε is −6.0 + 10i across c and −16 + 4.3i along c. Depending on the polarisation, it reflects 58% across c and 88% along c, a contrast of 31 points by the unrounded values.", "Between 0.5 and 5 eV, a small sphere of it in water absorbs with its most prominent peak at 2.36 eV, where its cross-section for each volume is 32 μm² per μm³ and ε is −4.7 + 4.7i for the polarisation that absorbs most. By 5 eV that cross-section has risen further, to 78. The sphere's plasmon needs ε₁ near −3.5 and a small ε₂.", "From 2.89 eV to 3.87 eV, ε₁ is negative for one polarisation and positive for another, and that is the widest of several such stretches. But to count as hyperbolic it has to be larger in size than ε₂ in both, and no such range is 0.05 eV wide. Within that stretch it comes nearest at 3.56 eV, where ε is 1.3 + 11i across c and −4.8 + 11i along c.", "The remaining notes are on the crystal's structure and ground state.", "Another structure of this formula, one from Alexandria in space group P4/mmm, lies 19 meV per atom below the crystal."]}, "run_times": {"this_property": ["r²SCAN single point with independent-particle optics (4 atoms, 972 k-points, 486-point k-mesh for the optics, 56 bands, k·p interpolation between the k-points): 49 s on 4 vCPUs (Intel Xeon)."]}}